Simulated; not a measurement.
{"formula": "MgBr2", "space_group": "P-3m1", "property": "relaxed structure and ground state", "method": {"name": "B3LYP", "program": "dft", "in_general": "The crystal is relaxed with density functional theory in a plane-wave PAW code, using B3LYP, a hybrid functional that was fitted to molecules, with a fifth of exact exchange, with spin. DFT starts from a learned potential's guess (PET-MAD or PET-OMat) where that lies near the starting structure, and from the starting structure too where the guess goes far. A few collinear magnetic orders are tried wherever a moment survives, and the relaxation keeps the starting symmetry unless such an order lowers it. All this is at 0 K, for perfectly ordered crystals, without zero-point energy, spin–orbit coupling, a Hubbard U or long-range dispersion forces. Here r²SCAN relaxes each crystal first and searches its magnetic orders. B3LYP then relaxes it again on a coarser k-mesh, and its energy is corrected to the usual mesh by the change that r²SCAN shows between the two. In HSE06, where we tested it, that leaves an error of about 2 meV per atom in an insulator, and up to 20 in a metal. Where both functionals give a crystal no moments and a gap of over 0.15 eV, and r²SCAN shows that the coarser mesh displaces its structure, that is corrected in the same way."}, "caution": "Some of these results are doubtful; see the notes after them.", "structure": {"cell": {"a": 3.918, "c": 10.602}, "sites": [["Mg", "1a", 0, 0, 0], ["Br", "2d", "1/3", "2/3", 0.1406]], "relaxed_in": "B3LYP", "starting_structure": "a calculated one from the Materials Project", "before_relaxation": {"space_group": "P-3m1", "cell": {"a": 3.857, "c": 6.402}, "sites": [["Mg", "1a", 0, 0, 0], ["Br", "2d", "1/3", "2/3", 0.2335]]}}, "values": {"volume_Å3_per_atom": 46.98, "density_g_per_cm3": 2.17, "formation_energy_eV_per_atom": -1.734, "band_gap_eV": 6.21, "least_direct_gap_eV": 6.21, "magnetic_order": "none"}, "notes_on_the_results": {"notes": ["Relaxed MgBr₂: space group P-3m1, 3 atoms in the primitive cell, 46.98 Å³ per atom, 2.17 g/cm³", "Neighbours: Mg has 6 Br at 2.71 Å [MgBr₆ octahedron]. Br has 3 Mg at 2.71 Å. The shortest Mg–Mg distance is 3.92 Å.", "The strongest bonds, judged by their lengths, form layers, and the shortest contact between those is Br–Br at 7.95 Å.", "Formation energy: −1.734 eV per atom, from hcp Mg (space group P6_3/mmc) and solid Br₂ (space group Cmce).", "Magnetism: no moments.", "r²SCAN had relaxed the crystal to 27.98 Å³ per atom.", "Band gap (B3LYP): 6.21 eV, direct, at Γ. On this structure r²SCAN's gap is 5.58 eV, and direct."], "on_the_method": {"caveats": ["Its layers, chains or molecules are all but unbound in this functional, so its volume probably depends on where the relaxation stopped."]}}, "run_times": {"this_calculation": ["r²SCAN single point, 3 runs (3 atoms): from 3 s (144 k-points, spin-polarised) to 4 s (400 k-points) on 4 vCPUs (AMD EPYC), summing to 10 s.", "r²SCAN relaxation, 2 runs (3 atoms): 4 s (144 k-points, 6 steps) and 5 s (576 k-points, 3 steps) on 4 vCPUs (AMD EPYC).", "B3LYP relaxation, 2 runs (3 atoms): 12 s (36 k-points, 8 steps) and 41 s (48 k-points, 22 steps) on 16 vCPUs.", "r²SCAN single point with band energies, 2 runs (3 atoms, 72 k-points): 3 s (bands at 7 k-points) and 4 s (bands at 54 k-points) on 4 vCPUs (AMD EPYC).", "B3LYP single point (3 atoms, 50 k-points): 4 s on 16 vCPUs (AMD EPYC).", "Together these used 17 vCPU-minutes."]}}